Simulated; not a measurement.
{"formula": "TlNpBr5", "space_group": "C2/c", "property": "relaxed structure and formation energy", "method": {"name": "r²SCAN+U (U = 1 eV on Np)", "program": "dft", "known_error": "On 18 oxides and halides of Np and Pu in our tests, each left out of the fit of its elements' energies, it missed measured formation enthalpies by 0.04 eV per atom on average, but, partly against estimated enthalpies, it put some halides 0.05 to 0.27 too low."}, "notes": ["A learned potential took the relaxation's first steps, and DFT finished it. No distortion of lower symmetry was looked for, except any that an order of spins or orbitals brings, so the crystal may be unstable against one.", "The values with spin–orbit coupling rest on a further run, with no atom moved and the spins started along c. All the others leave it out.", "The hull is built from a list of measured and predicted phases of these elements, in the same method. Most of those were relaxed by a learned potential and then loosely by DFT, which in a few left the potential's cell as it was.", "The energies of the metals with a U, and of O₂, F₂ and Cl₂, each have a shift that is fitted to measured formation enthalpies.", "In our tests on halides, partly against estimated enthalpies, the method favoured trivalent Np too much, by up to 0.25 eV per atom, which bears on the energy above the hull.", "A label such as Br1 counts that element's sites, in the structure's order.", "The formation energy is relative to hcp Tl, Np's fitted energy and solid Br₂.", "Our list of phases has no other structure of this formula, so none was compared.", "The moments on neptunium are the spins alone, without the orbital moment, which opposes the spin and is usually as large or larger. The real moments on neptunium, and their order, may be quite different, or they may vanish.", "Neptunium has no stable isotope, so this crystal is radioactive.", "The formation energy isn't corrected for spin–orbit coupling.", "In our tests on NpO₂ and PuO₂, the gap in r²SCAN+U was 0.9 to 1.4 eV too narrow (against the measured gaps in McCleskey et al., J. Appl. Phys. 113, 013515, 2013).", "r²SCAN+U can choose the wrong magnetic order, or give one to a crystal that really has none."], "caution": "Some of these results are doubtful; see the notes after them.", "values": {"formation_energy_eV_per_atom": -1.419, "energy_above_hull_meV_per_atom": 44, "band_gap_eV": 1.54, "gap_is_direct": false, "least_direct_gap_eV": 1.57, "density_g_per_cm3": 5.06, "volume_Å3_per_atom": 39.43, "magnetic_order": "ferromagnetic", "kind_of_order_is_decided_in_this_method": false, "net_moment_μB_per_formula_unit": 3.0, "band_gap_with_spin_orbit_eV": 1.44, "dimensions_of_bonding": 3, "is_polar": false, "nearest_neighbours_Å": {"Np–Br": 2.71, "Tl–Br": 3.3}, "neighbours": {"Tl": "7 Br at 3.30 to 3.69 Å", "Np": "6 Br (2 at 2.71, 2 at 2.75 and 2 at 2.88 Å) [NpBr₆ octahedron, angles 86 to 94°]", "Br1": "2 Np at 2.88 Å (154° apart) and 1 Tl at 3.43 Å", "Br2": "1 Np at 2.75 Å and 2 Tl at 3.30 and 3.69 Å", "Br3": "1 Np at 2.71 Å and 1 Tl at 3.36 Å"}, "lowest_mixture_of_other_formulas": [{"formula": "Tl2NpBr6", "space_group": "P2_1/c", "share_of_atoms": 0.429, "formation_energy_eV_per_atom": -1.392, "structure_is_from": "Alexandria"}, {"formula": "NpBr3", "space_group": "P6_3/m", "share_of_atoms": 0.381, "formation_energy_eV_per_atom": -1.975, "structure_is_by_analogy": true}, {"formula": "TlBr3", "space_group": "C2/m", "share_of_atoms": 0.191, "formation_energy_eV_per_atom": -0.594, "structure_is_by_analogy": true}], "energy_above_that_mixture_meV_per_atom": 44}, "structure": {"cell": {"a": 12.548, "b": 8.569, "c": 11.223, "beta": 113.8}, "sites": [["Tl", "4e", 0, 0.4751, 0.25], ["Np", "4a", 0, 0, 0], ["Br", "4e", 0, 0.0746, 0.25], ["Br", "8f", 0.0901, 0.2938, 1.0069], ["Br", "8f", 0.2166, 0.1209, 0.6228]], "relaxed_in": "r²SCAN+U (U = 1 eV on Np)", "before_relaxation": {"source": "a calculated one from the Alexandria database", "space_group": "C2/c", "cell": {"a": 12.802, "b": 8.941, "c": 11.136, "beta": 113.8}, "sites": [["Tl", "4e", 0, 0.4702, 0.25], ["Np", "4a", 0, 0, 0], ["Br", "4e", 0, 0.0802, 0.25], ["Br", "8f", 0.0767, 0.287, 0.9952], ["Br", "8f", 0.2173, 0.1006, 0.6227]]}}, "notes_on_the_results": {"notes": ["Another state ties with parallel spins, which are shown by convention.", "The lowest orders that were compared lie within 1 meV per magnetic atom of each other, so in this method the crystal would order only below about 10 K, if at all, unless other pairs of spins couple more strongly.", "Through its 7 Br, Tl shares edges with 2 Tl and 2 Np, and corners with 4 Np. Through its 6 Br, Np shares edges with 2 Tl, and corners with 4 Tl and 2 Np (Np–Br–Np 154°).", "The magnetic order is undecided, since the lowest states are too close to rank with confidence.", "The gap depends on the order: in r²SCAN+U and on the same k-points, another state, with opposed spins and no net moment, has a gap that is 0.19 eV wider.", "Occupations of the f shells' natural orbitals, out of 1 for each spin, with U = 1 eV on Np: Np, majority 1.00 × 3, 0.22, 0.19, 0.11, 0.00 and minority 0.11, 0.10, 0.07, 0.03, 0.02 × 2, 0.00. These 5f orbitals are found without spin–orbit coupling, which would mix them, so the real states are combinations of them.", "The electrons with a U may settle in several states, and this is the lowest that a search found in this cell.", "The band gap is indirect, from Γ to the zone-boundary point k = (0.5, 0.5, 0). Both edges of the gap belong to the majority spin. The least direct gap within one spin lies at Γ. Here k is in the reciprocal axes of the conventional cell."]}, "run_times": {"relaxation_and_ground_state": ["The learned potential PET-OMat, first guess at the structure, which DFT may not use (14 atoms): 7 s on 4 vCPUs (Intel Xeon).", "r²SCAN+U single point, 11 runs (14 atoms): from 24 s (15 k-points, spin-polarised, light settings) to 55 s (18 k-points, spin-polarised) on 4 vCPUs, summing to 7.1 min.", "r²SCAN+U single point, 5 runs (28 atoms, spin-polarised, light settings): from 31 s (8 k-points) to 75 s (9 k-points) on 16 vCPUs (Intel Xeon), summing to 3.5 min.", "r²SCAN+U search for the lowest filling of the orbitals, 2 runs (14 atoms, 9 k-points, spin-polarised, light settings): 23 s to 5.2 min each on 4 vCPUs (Intel Xeon).", "r²SCAN+U relaxation, 4 runs (spin-polarised): from 2.2 min (14 atoms, 75 k-points, 2 steps) to 7.2 min (14 atoms, 18 k-points, 18 steps) on 16 vCPUs (Intel Xeon), summing to 17 min.", "r²SCAN+U single point with band energies, 4 runs (14 atoms, spin-polarised): from 12 s (15 k-points, bands at 14 k-points) to 83 s (72 k-points, bands at 27 k-points) on 16 vCPUs, summing to 3.3 min.", "r²SCAN+U+SOC single point with band energies (14 atoms, 15 k-points, bands at 14 k-points): 75 s on 16 vCPUs (AMD EPYC).", "Together these used 7.4 vCPU-hours."]}}